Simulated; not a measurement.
{"formula": "K14In4O13", "space_group": "P2_1/c", "property": "effective masses", "method": {"name": "r²SCAN without spin–orbit coupling or phonons, as the bare bands' conductivity masses, averaged over each edge's carriers at 300 K", "program": "The DFT code and BoltzTraP2 26.3.1", "known_error": "We have no test on bands as narrow as its holes', whose masses depend strongly on the functional, and whose real carriers often hop as small polarons, while in our tests the electrons' masses of 12 semiconductors were 8% off HSE06's."}, "notes": ["A carrier's mass is the harmonic mean over directions.", "The distance to the next band is the least at one k-point, among the states within 0.1 eV of the edge.", "A density-of-states mass gives the effective density of states at 300 K, and can lie under the conductivity mass where a band isn't parabolic.", "Values are capped at 50 mₑ. A heavier mass is only rough, and the interpolation's noise can make it far too light.", "Coordinates of k are in the reciprocal axes of the conventional cell.", "The remaining notes are on the crystal's structure and ground state.", "The gap of an oxide of Zn, Cd, In or tetravalent Sn in r²SCAN is often half the real one."], "structure": {"cell": {"a": 6.82, "b": 31.302, "c": 6.832, "beta": 119.04}, "sites": [["K", "4e", 0.2087, 0.2181, 0.4453], ["K", "4e", 0.215, 0.6129, 0.9593], ["K", "4e", 0.2248, 0.7256, 0.9405], ["K", "4e", 0.2292, 0.5009, 0.959], ["K", "4e", 0.2485, 0.111, 0.4581], ["K", "4e", 0.3429, 0.5527, 0.5015], ["K", "4e", 0.3641, 0.1574, 0.0041], ["In", "4e", 0.1592, 0.6659, 0.5014], ["In", "4e", 0.172, 0.0552, 0.9993], ["O", "2a", 0, 0, 0], ["O", "4e", 0.031, 0.6043, 0.4966], ["O", "4e", 0.0654, 0.2103, 0.0005], ["O", "4e", 0.1827, 0.6724, 0.214], ["O", "4e", 0.181, 0.057, 0.7064], ["O", "4e", 0.4584, 0.67, 0.7931], ["O", "4e", 0.4712, 0.0575, 0.2883]], "relaxed_in": "r²SCAN", "starting_structure": "a calculated one from the Materials Project"}, "values": {"electron_mass_mₑ": 0.44, "electron_masses_by_direction_mₑ": {"along b": 0.42, "at 5° from the normal to the bc plane": 0.44, "at 5° from c": 0.45}, "electron_density_of_states_mass_mₑ": 0.43, "effective_density_of_conduction_states_at_300_K_per_cm3": 7.1e+18, "conduction_bottom_at": "Γ", "distance_to_the_next_conduction_band_eV": 0.0, "hole_mass_mₑ": 25, "hole_masses_by_direction_mₑ": {"along c": 14, "normal to the bc plane": 21, "along b": "over 50"}, "hole_density_of_states_mass_mₑ": 18, "effective_density_of_valence_states_at_300_K_per_cm3": 1.9e+21, "valence_top_at": "near k = (0.17, 0, 0.12)", "distance_to_the_next_valence_band_eV": 0.0}, "ground_state": {"method": "r²SCAN", "program": "dft", "energy_above_hull_meV_per_atom": 5, "magnetic_order": "none"}, "notes_on_the_results": {"notes": ["The valence band comes within 0.02 eV of its top at Γ too.", "Holes, whose edge lies at a point near k = (0.17, 0, 0.12): 13.8 mₑ along c, 20.9 normal to the bc plane and 2500 along b, with a harmonic mean of 24.9. Their band comes within 0.02 eV of that edge at Γ, where the gap counts as direct. Their density-of-states mass, with all bands and valleys, is 18.1 mₑ. Two bands meet at the edge, to within 5 meV."]}, "run_times": {"this_property": ["r²SCAN single point with band energies, 7 runs (62 atoms, 12 k-points): from 29 s (bands at 1 k-point) to 8.3 min (bands at 214 k-points) on 16 vCPUs, summing to 22 min.", "BoltzTraP2, band interpolation and Boltzmann transport (62 atoms, 37 bands, 446 irreducible k-points): 12 s on 4 vCPUs (AMD EPYC).", "Together these used 5.9 vCPU-hours."]}}